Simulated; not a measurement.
{"formula": "ZnNi3O7", "space_group": "R-3", "property": "shifts of the vibrations at Γ with pressure", "method": {"name": "harmonic modes at Γ, from force constants by perturbation theory in r²SCAN+U, in cells with 2% less and more volume, with the shape and atoms relaxed", "program": "The DFT code, with our own scripts for the modes and their slopes", "known_error": "In our tests on 14 insulators without moments, half of 62 measured slopes, all under 10 cm⁻¹ per GPa, were met within 0.4, and nine in ten within 1.1."}, "notes": ["A Grüneisen parameter is −d ln ν/d ln V, and a slope is that times the frequency over the bulk modulus, both at zero pressure and 0 K.", "In our tests, two codes' Grüneisen parameters differed by up to 0.15 for lines above 170 cm⁻¹, and mostly by up to 0.4 for those from 90 to 150, and none under 90 was compared. For a line near 90 cm⁻¹ that pressure softens fast, they were −5.9 and −4.4.", "Polar modes are taken at their transverse frequencies.", "The remaining notes are on the crystal's structure and ground state.", "In a compound of low-spin Fe, Co or Ni without moments, the gap in r²SCAN+U can be too wide as well as too narrow."], "values": {"highest_mode_slope_cm-1_per_GPa": 4.0, "highest_mode_gruneisen_parameter": 0.59, "least_gruneisen_parameter_of_modes_from_50_cm-1": 0.0, "modes": [{"frequency_cm-1": 143, "symmetry": "Eg", "allowed_in": "Raman", "gruneisen_parameter": 0.0, "slope_cm-1_per_GPa": 0.0, "kinetic_energy_and_motion": "Zn 78%"}, {"frequency_cm-1": 156, "symmetry": "Ag", "allowed_in": "Raman", "gruneisen_parameter": 0.5, "slope_cm-1_per_GPa": 0.7, "kinetic_energy_and_motion": "Zn 75%"}, {"frequency_cm-1": 166, "symmetry": "Au", "allowed_in": "infrared", "gruneisen_parameter": 0.8, "slope_cm-1_per_GPa": 1.2, "kinetic_energy_and_motion": "Zn 64%, O 27%"}, {"frequency_cm-1": 180, "symmetry": "Eg", "allowed_in": "Raman", "gruneisen_parameter": 0.25, "slope_cm-1_per_GPa": 0.4, "kinetic_energy_and_motion": "O 52%, Ni 45%"}, {"frequency_cm-1": 180, "symmetry": "Eu", "allowed_in": "infrared", "gruneisen_parameter": 0.63, "slope_cm-1_per_GPa": 1.1, "kinetic_energy_and_motion": "Zn 70%, Ni 18%"}, {"frequency_cm-1": 211, "symmetry": "Eu", "allowed_in": "infrared", "gruneisen_parameter": 0.09, "slope_cm-1_per_GPa": 0.2, "kinetic_energy_and_motion": "Ni 61%, O 39%"}, {"frequency_cm-1": 249, "symmetry": "Ag", "allowed_in": "Raman", "gruneisen_parameter": 1.06, "slope_cm-1_per_GPa": 2.5, "kinetic_energy_and_motion": "Ni 55%, O 28%, Zn 17%"}, {"frequency_cm-1": 270, "symmetry": "Au", "allowed_in": "infrared", "gruneisen_parameter": 0.38, "slope_cm-1_per_GPa": 1.0, "kinetic_energy_and_motion": "Ni 64%, O 30%"}, {"frequency_cm-1": 279, "symmetry": "Eg", "allowed_in": "Raman", "gruneisen_parameter": 0.64, "slope_cm-1_per_GPa": 1.7, "kinetic_energy_and_motion": "Ni 66%, O 27%"}, {"frequency_cm-1": 297, "symmetry": "Ag", "allowed_in": "Raman", "gruneisen_parameter": 0.35, "slope_cm-1_per_GPa": 1.0, "kinetic_energy_and_motion": "Ni 72%, O 27%"}, {"frequency_cm-1": 324, "symmetry": "Au", "allowed_in": "infrared", "gruneisen_parameter": 0.95, "slope_cm-1_per_GPa": 2.9, "kinetic_energy_and_motion": "O 66%, Ni 27%"}, {"frequency_cm-1": 346, "symmetry": "Eu", "allowed_in": "infrared", "gruneisen_parameter": 0.35, "slope_cm-1_per_GPa": 1.1, "kinetic_energy_and_motion": "Ni 56%, O 41%"}, {"frequency_cm-1": 370, "symmetry": "Eg", "allowed_in": "Raman", "gruneisen_parameter": 0.57, "slope_cm-1_per_GPa": 2.0, "kinetic_energy_and_motion": "Ni 48%, O 47%"}, {"frequency_cm-1": 396, "symmetry": "Eu", "allowed_in": "infrared", "gruneisen_parameter": 0.88, "slope_cm-1_per_GPa": 3.3, "kinetic_energy_and_motion": "O 75%, Ni 19%"}, {"frequency_cm-1": 402, "symmetry": "Au", "allowed_in": "infrared", "gruneisen_parameter": 0.76, "slope_cm-1_per_GPa": 2.9, "kinetic_energy_and_motion": "Ni 51%, O 45%"}, {"frequency_cm-1": 403, "symmetry": "Ag", "allowed_in": "Raman", "gruneisen_parameter": 0.87, "slope_cm-1_per_GPa": 3.4, "kinetic_energy_and_motion": "Ni 64%, O 30%"}, {"frequency_cm-1": 416, "symmetry": "Eg", "allowed_in": "Raman", "gruneisen_parameter": 0.71, "slope_cm-1_per_GPa": 2.8, "kinetic_energy_and_motion": "O 49%, Ni 47%"}, {"frequency_cm-1": 419, "symmetry": "Ag", "allowed_in": "Raman", "gruneisen_parameter": 0.46, "slope_cm-1_per_GPa": 1.8, "kinetic_energy_and_motion": "O 85%"}, {"frequency_cm-1": 520, "symmetry": "Eg", "allowed_in": "Raman", "gruneisen_parameter": 0.52, "slope_cm-1_per_GPa": 2.6, "kinetic_energy_and_motion": "O 94%; stretches Ni–O"}, {"frequency_cm-1": 522, "symmetry": "Eu", "allowed_in": "infrared", "gruneisen_parameter": 0.9, "slope_cm-1_per_GPa": 4.5, "kinetic_energy_and_motion": "O 93%; stretches Ni–O"}, {"frequency_cm-1": 526, "symmetry": "Au", "allowed_in": "infrared", "gruneisen_parameter": 0.31, "slope_cm-1_per_GPa": 1.6, "kinetic_energy_and_motion": "O 83%, Ni 17%; stretches Ni–O"}, {"frequency_cm-1": 538, "symmetry": "Eu", "allowed_in": "infrared", "gruneisen_parameter": 0.43, "slope_cm-1_per_GPa": 2.2, "kinetic_energy_and_motion": "O 93%; stretches Ni–O"}, {"frequency_cm-1": 539, "symmetry": "Ag", "allowed_in": "Raman", "gruneisen_parameter": 0.35, "slope_cm-1_per_GPa": 1.8, "kinetic_energy_and_motion": "O 98%; stretches Ni–O"}, {"frequency_cm-1": 549, "symmetry": "Eg", "allowed_in": "Raman", "gruneisen_parameter": 0.59, "slope_cm-1_per_GPa": 3.1, "kinetic_energy_and_motion": "O 85%, Ni 15%; stretches Ni–O"}, {"frequency_cm-1": 555, "symmetry": "Ag", "allowed_in": "Raman", "gruneisen_parameter": 0.35, "slope_cm-1_per_GPa": 1.9, "kinetic_energy_and_motion": "O 79%, Ni 21%; stretches Ni–O"}, {"frequency_cm-1": 563, "symmetry": "Au", "allowed_in": "infrared", "gruneisen_parameter": 0.51, "slope_cm-1_per_GPa": 2.7, "kinetic_energy_and_motion": "O 84%, Ni 16%; stretches Ni–O"}, {"frequency_cm-1": 576, "symmetry": "Ag", "allowed_in": "Raman", "gruneisen_parameter": 0.17, "slope_cm-1_per_GPa": 0.9, "kinetic_energy_and_motion": "O 90%; stretches Ni–O"}, {"frequency_cm-1": 578, "symmetry": "Eg", "allowed_in": "Raman", "gruneisen_parameter": 0.63, "slope_cm-1_per_GPa": 3.5, "kinetic_energy_and_motion": "O 85%; stretches Ni–O"}, {"frequency_cm-1": 584, "symmetry": "Eu", "allowed_in": "infrared", "gruneisen_parameter": 0.56, "slope_cm-1_per_GPa": 3.1, "kinetic_energy_and_motion": "O 77%, Ni 23%; stretches Ni–O"}, {"frequency_cm-1": 599, "symmetry": "Eu", "allowed_in": "infrared", "gruneisen_parameter": 0.45, "slope_cm-1_per_GPa": 2.6, "kinetic_energy_and_motion": "O 72%, Ni 28%; stretches Ni–O"}, {"frequency_cm-1": 603, "symmetry": "Eg", "allowed_in": "Raman", "gruneisen_parameter": 0.46, "slope_cm-1_per_GPa": 2.6, "kinetic_energy_and_motion": "O 87%; stretches Ni–O"}, {"frequency_cm-1": 613, "symmetry": "Ag", "allowed_in": "Raman", "gruneisen_parameter": 0.78, "slope_cm-1_per_GPa": 4.6, "kinetic_energy_and_motion": "O 75%, Ni 25%; stretches Ni–O"}, {"frequency_cm-1": 616, "symmetry": "Eu", "allowed_in": "infrared", "gruneisen_parameter": 0.52, "slope_cm-1_per_GPa": 3.1, "kinetic_energy_and_motion": "O 77%, Ni 23%; stretches Ni–O"}, {"frequency_cm-1": 627, "symmetry": "Au", "allowed_in": "infrared", "gruneisen_parameter": 0.53, "slope_cm-1_per_GPa": 3.2, "kinetic_energy_and_motion": "O 82%, Ni 18%; stretches Ni–O"}, {"frequency_cm-1": 630, "symmetry": "Au", "allowed_in": "infrared", "gruneisen_parameter": 1.09, "slope_cm-1_per_GPa": 6.5, "kinetic_energy_and_motion": "O 86%; stretches Ni–O"}, {"frequency_cm-1": 636, "symmetry": "Eg", "allowed_in": "Raman", "gruneisen_parameter": 0.47, "slope_cm-1_per_GPa": 2.8, "kinetic_energy_and_motion": "O 74%, Ni 26%; stretches Ni–O"}, {"frequency_cm-1": 645, "symmetry": "Ag", "allowed_in": "Raman", "gruneisen_parameter": 1.43, "slope_cm-1_per_GPa": 8.8, "kinetic_energy_and_motion": "O 90%; stretches Ni–O and Zn–O"}, {"frequency_cm-1": 656, "symmetry": "Au", "allowed_in": "infrared", "gruneisen_parameter": 0.78, "slope_cm-1_per_GPa": 4.9, "kinetic_energy_and_motion": "O 90%; stretches Ni–O"}, {"frequency_cm-1": 677, "symmetry": "Eg", "allowed_in": "Raman", "gruneisen_parameter": 0.85, "slope_cm-1_per_GPa": 5.5, "kinetic_energy_and_motion": "O 88%; stretches Ni–O and Zn–O"}, {"frequency_cm-1": 679, "symmetry": "Eu", "allowed_in": "infrared", "gruneisen_parameter": 0.89, "slope_cm-1_per_GPa": 5.8, "kinetic_energy_and_motion": "O 90%; stretches Ni–O and Zn–O"}, {"frequency_cm-1": 705, "symmetry": "Ag", "allowed_in": "Raman", "gruneisen_parameter": 0.78, "slope_cm-1_per_GPa": 5.2, "kinetic_energy_and_motion": "O 88%; stretches Ni–O and Zn–O"}, {"frequency_cm-1": 709, "symmetry": "Au", "allowed_in": "infrared", "gruneisen_parameter": 0.59, "slope_cm-1_per_GPa": 4.0, "kinetic_energy_and_motion": "O 75%, Ni 25%; stretches Ni–O"}], "bulk_modulus_GPa": 105, "percent_change_of_axes_for_1_percent_of_volume": {"a": 0.13, "c": 0.74}}, "structure": {"cell": {"a": 7.372, "c": 14.058}, "sites": [["Zn", "6c", 0, 0, 0.1249], ["Ni", "18f", 0.0474, 0.2403, 0.6663], ["O", "6c", 0, 0, 0.2645], ["O", "18f", 0.0453, 0.2378, 0.4007], ["O", "18f", 0.0533, 0.2643, 0.927]], "relaxed_in": "r²SCAN+U (U = 2.4 eV on Ni)", "starting_structure": "a guess, made by putting other elements into another crystal's structure, and relaxing or resizing it with learned potentials"}, "ground_state": {"method": "r²SCAN+U", "program": "dft", "energy_above_hull_meV_per_atom": 118, "magnetic_order": "none"}, "notes_on_the_results": {"notes": ["A separate calculation of its harmonic spectrum, by frozen waves, found no imaginary mode at its own wavevectors."]}, "run_times": {"this_property": ["r²SCAN+U relaxation in a fixed cell, 5 runs (22 atoms, 175 k-points): from 9 s (2 steps) to 19 s (4 steps) on 16 vCPUs (AMD EPYC), summing to 79 s.", "r²SCAN+U DFPT Γ-point phonons with their ground state, 3 runs (22 atoms, 5×5×5 k-mesh): 60 s to 2.7 min each on 16 vCPUs, summing to 5.8 min.", "Together these used 1.9 vCPU-hours."]}}